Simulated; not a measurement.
{"reaction": "GeCl3(O2CH) → GeCl3 + O2CH", "what": "Loss of O2CH from trichloro(formato)germane as a radical, in the gas", "ligands": {"O2CH": "formato"}, "about": "Each species is calculated as one uncharged molecule in vacuum, in its lowest form found, whatever its form in a real solid, liquid or vapour. Molecules are chosen to fill series, and some have never been made.", "series": ["Loss of O2CH from MCl3(O2CH) as a radical, in the gas", "Loss of X from GeCl3X as a radical, in the gas"], "method": {"program": "The DFT code, in Gaussian basis sets, with all electrons and scalar relativity (X2C).", "structures": "Shapes, conformers and spins were searched with the learned potential OrbMol-v2. The lowest few of each spin were then relaxed in PBE0-D3(BJ), which also gave the harmonic vibrations. That used x2c-TZVPPall on C and H, and the energies' basis on other atoms.", "energies": "Single points on those structures, each with a search for lower electronic states, in x2c-TZVPPall (quadruple zeta from K on) with added diffuse functions, and with no counterpoise correction. Open shells are unrestricted, and so is a singlet where that lowers it. Each species has the spin that is lowest in ωB97M-V, which is the main method. ωB97M(2) is a double hybrid.", "CCSD(T)": "On restricted Hartree–Fock orbitals, in x2c-TZVPPall, plus MP2's change on going to x2c-QZVPPall with added diffuse functions. Hf to Hg instead have cc-pwCVTZ-PP and cc-pwCVQZ-PP, with core potentials. The valence is correlated, with any shells just under it, and the rest is frozen. It isn't extrapolated to a complete basis. Where CCSD(T)'s reference wasn't Hartree–Fock's lowest determinant, both runs of MP2 kept that reference, by maximum overlap. ", "thermal_terms": "An ideal gas at 1 bar, of rigid rotors with PBE0-D3(BJ)'s unscaled harmonic vibrations. The entropy of modes under about 100 cm⁻¹ is damped by Grimme's formula. Only one conformer counts, so entropies and free energies of floppy molecules are rough. All the methods share these terms, and the spin–orbit shift.", "charges_and_bond_orders": "Intrinsic charges and spin populations come from the DFT code's own form of intrinsic atomic orbitals, and bond orders are Wiberg–Mayer indices in similar orbitals.", "spin_orbit_coupling": "Only degenerate radicals' first-order lowering is counted, from their PBE0 orbitals, or for a free atom from the DFT code's built-in PBE atom."}, "check_against_measurements": "This reaction counts as unchecked, as the check had too few cases like it. On 36 measured main-group bond enthalpies (nearly all to H, halogens or alkyls, and none of them to Ga or In), ωB97M-V is off by a mean of 10 kJ/mol (3.1%), and passes the marks that were set beforehand.", "check_of_the_search": "Of 139 random reactions that were searched again, with 2.5 times the effort and other random starts, 0 of 263 species and 2 of 32 saddles came out over 4 kJ/mol lower. The largest fall in a barrier was 41 kJ/mol (13%). The reaction enthalpies moved by a mean of 0.1 kJ/mol (0.04%). That leaves out 1 whose repeat hadn't ended.", "doubts": ["Some of these results are doubtful; see the notes after them."], "products_less_reactants": {"enthalpy_at_298_K_kJ_per_mol": {"ωB97M-V": 370.7, "PBE0-D3(BJ)": 342.0, "r²SCAN-D4": 320.9, "ωB97M(2)": 381.1, "CCSD(T)": 385.3}, "agreement": "The 5 values agree on its sign. They span 64 kJ/mol, or 17% of ωB97M-V's.", "its_parts_kJ_per_mol": {"ωB97M-V electronic energy": 389.7, "spin–orbit shift": 0.0, "PBE0-D3(BJ) zero-point energy": -21.3, "heating to 298 K": 2.4}, "PBE0-D3(BJ)_entropy_at_298_K_J_per_mol_K": 179, "ωB97M-V_Gibbs_energy_at_1_bar_kJ_per_mol": {"298 K": 317, "500 K": 280, "700 K": 243}, "D3(BJ)_dispersion's_part_of_PBE0's_value_kJ_per_mol": 9.8}, "the_broken_bond_in_PBE0-D3(BJ)": {"ligand": "O2CH", "binds": "by 1 of its 2 possible donor atoms", "distances_Å": {"Ge–O": [1.795, 2.874]}, "sum_of_those_bonds'_orders": 0.71, "relaxed_force_constant_N_per_m": 309, "ligand's_intrinsic_charge_e": -0.43, "ligand's_Bader_charge_e": -0.63, "electronic_energy_to_part_the_unrelaxed_fragments_kJ_per_mol": 378, "their_relaxation_afterwards_kJ_per_mol": {"the rest": -6, "the ligand": -12}}, "ceilings_on_the_rate": {"method": "A rough ceiling, as no path was searched: the equilibrium constant, times the rate at which the two products would rejoin if every collision of hard spheres 5 Å across did so, and at most kT/h. A barrier to rejoining, a change of spin or the need to line up makes the real rate lower, perhaps by powers of ten. It's the forward rate alone, in the high-pressure limit, so a small molecule at a reactor's pressure can be far slower, and a surface far faster. The rates aren't checked against measurements, and an error of 10 kJ/mol changes one 8-fold at 300 °C. The methods share their entropies, whose error can be tenfold too, and isn't in the spread.", "200 °C": {"log10_of_the_rate_per_s": {"ωB97M-V": -21.6, "PBE0-D3(BJ)": -18.5, "r²SCAN-D4": -16.1, "ωB97M(2)": -22.8, "CCSD(T)": -23.2}, "spread_across_methods_in_powers_of_ten": 7.1, "in_ωB97M-V": {"set_by": "the products' parting", "ΔH_kJ_per_mol": 370, "log10_of_the_prefactor_of_exp(−ΔH/RT)_per_s": 19.2}}, "300 °C": {"log10_of_the_rate_per_s": {"ωB97M-V": -14.5, "PBE0-D3(BJ)": -11.9, "r²SCAN-D4": -10.0, "ωB97M(2)": -15.4, "CCSD(T)": -15.8}, "spread_across_methods_in_powers_of_ten": 5.9, "in_ωB97M-V": {"set_by": "the products' parting", "ΔH_kJ_per_mol": 369, "log10_of_the_prefactor_of_exp(−ΔH/RT)_per_s": 19.2}}, "400 °C": {"log10_of_the_rate_per_s": {"ωB97M-V": -9.5, "PBE0-D3(BJ)": -7.3, "r²SCAN-D4": -5.6, "ωB97M(2)": -10.3, "CCSD(T)": -10.6}, "spread_across_methods_in_powers_of_ten": 5.0, "in_ωB97M-V": {"set_by": "the products' parting", "ΔH_kJ_per_mol": 368, "log10_of_the_prefactor_of_exp(−ΔH/RT)_per_s": 19.1}}}, "species": [{"species": "GeCl3(O2CH)", "name": "trichloro(formato)germane", "formula": "CHCl3GeO2", "spin": "singlet", "starts_relaxed": {"by the learned potential": 32, "by DFT, until clearly higher": 4}, "in_PBE0-D3(BJ)": {"bonds_to_the_centre": [{"ligand": "Cl", "count": 3, "distances_Å": {"Ge–Cl": 2.109}, "bond_order": 0.92, "relaxed_force_constant_N_per_m": 281, "ligand's_intrinsic_charge_e": -0.26}, {"ligand": "O2CH", "count": 1, "binds": "by 1 of its 2 possible donor atoms", "distances_Å": {"Ge–O": [1.795, 2.874]}, "sum_of_those_bonds'_orders": 0.71, "relaxed_force_constant_N_per_m": 309, "ligand's_intrinsic_charge_e": -0.43}], "angles_degrees": {"Cl–Ge–Cl": [110, 112], "Cl–Ge–O": [102, 111]}, "centre's_charge_e": {"intrinsic": 1.19, "Bader": 2.12}, "dipole_moment_D": 1.42, "highest_filled_level_eV": -8.95, "orbital_gap_eV": 6.76, "zero_point_energy_kJ_per_mol": 74.5, "entropy_at_298_K_J_per_mol_K": 404, "strongest_harmonic_infrared_bands_[cm⁻¹,km/mol]": [[460, 80], [469, 98], [592, 46], [1190, 390], [1815, 260]], "atoms_Å": "Ge 0.000 0.000 0.000; Cl 0.135 -0.795 -1.949; Cl 0.809 1.942 0.027; Cl 0.965 -1.290 1.354; O -1.774 0.027 0.276; C -2.177 0.500 1.458; O -1.446 0.893 2.317; H -3.273 0.474 1.528"}}, {"species": "GeCl3", "name": "germanium trichloride", "formula": "Cl3Ge", "spin": "doublet", "⟨S²⟩_in_ωB97M-V": 0.754, "starts_relaxed": {"by the learned potential": 16, "by DFT, until clearly higher": 3}, "in_PBE0-D3(BJ)": {"bonds_to_the_centre": [{"ligand": "Cl", "count": 3, "distances_Å": {"Ge–Cl": 2.149}, "bond_order": 0.96, "relaxed_force_constant_N_per_m": 230, "ligand's_intrinsic_charge_e": -0.26}], "angles_degrees": {"Cl–Ge–Cl": [109]}, "centre's_charge_e": {"intrinsic": 0.78, "Bader": 1.49}, "centre's_intrinsic_spin_population": 0.59, "dipole_moment_D": 1.15, "highest_filled_level_eV": -7.64, "orbital_gap_eV": 2.95, "zero_point_energy_kJ_per_mol": 9.8, "entropy_at_298_K_J_per_mol_K": 336, "strongest_harmonic_infrared_bands_[cm⁻¹,km/mol]": [[128, 3], [162, 4], [379, 9], [418, 183]], "atoms_Å": "Ge 0.000 0.000 0.000; Cl 1.586 -1.138 -0.899; Cl 0.638 2.044 0.179; Cl -0.378 -0.783 1.965"}}, {"species": "O2CH", "name": "the neutral radical of the formato ligand", "formula": "CHO2", "smiles": "[O]C=O", "spin": "doublet", "⟨S²⟩_in_ωB97M-V": 0.756}], "notes_on_the_results": {"doubts": ["CCSD(T) is unsure for O2CH, whose T1 diagnostic is 0.050.", "The DFT code warned of O2CH in CCSD(T) (other roots, reference not lowest), so that method's value is less sure."]}, "run_times": ["search over shapes, conformers and spins, with the learned potential OrbMol-v2, 3 runs (4 to 8 atoms): 10 to 55 s each on 4 vCPUs (AMD EPYC).", "PBE0-D3(BJ) relaxations and vibrations, in the DFT code, 3 runs (4 to 8 atoms): 54 to 415 s each on 4 vCPUs (AMD EPYC).", "single points in four functionals, with PBE0's charges and bond orders, in the DFT code, 3 runs (4 to 8 atoms): 21 to 105 s each on 4 vCPUs (AMD EPYC).", "CCSD(T) in a triple-zeta basis, and MP2 in a quadruple-zeta one, in the DFT code (8 atoms): 69 s on 16 vCPUs (AMD EPYC).", "CCSD(T) in a triple-zeta basis, and MP2 in a quadruple-zeta one, in the DFT code (4 atoms): 48 s on 8 vCPUs (AMD EPYC).", "CCSD(T) in a triple-zeta basis, and MP2 in a quadruple-zeta one, in the DFT code, 2 runs (4 atoms): 28 to 47 s each on 4 vCPUs (AMD EPYC, Intel Xeon).", "PBE0-D3(BJ) single points of the two unrelaxed fragments, in the DFT code (4 atoms): 9 s on 4 vCPUs (AMD EPYC)."]}